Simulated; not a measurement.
{"formula": "K6CdBr8", "space_group": "Fm-3m", "property": "Bader charges", "method": {"name": "r²SCAN+rVV10, with Bader's analysis of the density", "program": "our DFT code", "known_error": "In our tests on over 100 crystals, our DFT code's and VASP's mean charges of an element differed by 0.01 e in the median, and by about 0.3 e at most, in perchlorates, where our DFT code's match a calculation with all the electrons."}, "notes": ["Sites are numbered by element in the order of the structure's list, and are given only where an element's atoms differ by 0.05 e or more.", "A Bader charge is not an oxidation state: in a salt it's usually smaller, and in an alloy it also counts how the atoms share the space.", "Our own script averages the atoms' charges, and gives any maximum of the density on a bond between two like atoms of a non-metal or metalloid to those atoms.", "The remaining notes are on the crystal's structure and ground state.", "The gap of a halide in r²SCAN+rVV10 is typically 25 to 35% too narrow, by our tests."], "values": {"mean_charges_e": {"K": 0.84, "Cd": 1.1, "Br": -0.77}, "charges_of_unlike_sites_e": {"Br1": -0.83, "Br2": -0.75}, "mean_basin_volumes_Å3": {"K": 21.9, "Cd": 17.5, "Br": 43.5}}, "structure": {"cell": {"a": 12.948}, "sites": [["K", "24d", 0, 0.25, 0.25], ["Cd", "4a", 0, 0, 0], ["Br", "8c", 0.25, 0.25, 0.25], ["Br", "24e", 0.2177, 0, 0]], "relaxed_in": "r²SCAN+rVV10", "starting_structure": "a calculated one, made by putting other elements into a structure from the Materials Project or the Crystallography Open Database and relaxing it with the learned potential PET-OMat"}, "ground_state": {"method": "r²SCAN+rVV10", "program": "our DFT code", "energy_above_hull_meV_per_atom": 18, "magnetic_order": "none"}, "notes_on_the_results": {"notes": ["The basins leave out 8% of the cell, where the density is under 0.001 electrons per bohr³."]}, "run_times": {"this_property": ["Our DFT code, r²SCAN+rVV10 single point with Bader charges (15 atoms, 4×4×4 k-mesh): 16 s on 4 vCPUs (AMD EPYC)."]}}